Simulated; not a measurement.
{"formula": "NiRh2", "space_group": "P4/nmm", "property": "plasma frequency and Fermi velocity", "method": {"name": "r²SCAN", "program": "The DFT code and BoltzTraP2 26.3.1", "known_error": "In our tests on 28 metals, its plasma frequencies missed the measured ones by 13% in the median and were mostly too high, most of all in the magnets Fe and FeSn, at 1.7 and 2.6 times the measured."}, "notes": ["BoltzTraP2 interpolated the bands from 1586 irreducible k-points. The sums over the Fermi surface are at 300 K, without spin–orbit coupling. The plasma frequency is Drude's, unscreened. All electrons are taken to have one mean free path λ, which isn't calculated. Correlations that make electrons heavier are left out.", "These are the figures of the magnetic order that is given, and can change much with that order.", "The remaining notes are on the crystal's structure and ground state.", "r²SCAN can give a metal moments that are too large, or that the real one lacks, and can choose the wrong order."], "caution": "The crystal's structure or ground state is in some doubt; see the notes after the results.", "structure": {"origin_choice": 2, "cell": {"a": 2.657, "c": 10.873}, "sites": [["Ni", "2c", 0.25, 0.25, 0.0737], ["Rh", "2c", 0.25, 0.25, 0.4121], ["Rh", "2c", 0.25, 0.25, 0.7645]], "relaxed_in": "r²SCAN", "starting_structure": "a calculated one from the Alexandria database"}, "values": {"plasma_frequency_eV": 6.9, "rms_fermi_velocity_1e5_m_per_s": 4.49, "resistivity_times_mean_free_path_1e-16_ohm_m2": 5.09, "lowest_plasma_frequency_eV": 5.7, "highest_plasma_frequency_eV": 7.43, "resistivity_times_mean_free_path_along_best_axis_1e-16_ohm_m2": 4.31, "resistivity_times_mean_free_path_along_worst_axis_1e-16_ohm_m2": 7.94, "spin_polarisation_of_current_percent": -4}, "ground_state": {"method": "r²SCAN", "program": "dft", "energy_above_hull_meV_per_atom": 34, "magnetic_order": "ferromagnetic", "kind_of_order_is_decided_in_this_method": false}, "notes_on_the_results": {"notes": ["The plasma frequency is 7.43 eV in the ab plane and 5.70 along c, with a root mean square of 6.90.", "The resistivity times λ is 4.31 × 10⁻¹⁶ Ω m² in the ab plane and 7.94 along c, with a harmonic mean of 5.09.", "The mean plasma frequency is 4.78 eV for the majority spin and 4.98 eV for the minority spin, which add in squares. In these sums the two spins have 0.46 and 0.70 states per eV and atom, with root-mean-square velocities of 4.94 and 4.17 × 10⁵ m/s. With one relaxation time, the current's spin polarisation is 4%, in favour of the minority spin.", "The remaining notes are on the crystal's structure and ground state.", "The magnetic order is undecided, since the lowest states are too close to rank with confidence."]}, "run_times": {"this_property": ["r²SCAN single point with band energies (6 atoms, 1,352 k-points, bands at 98 k-points, spin-polarised): 49 s on 4 vCPUs (Intel Xeon).", "r²SCAN single point with band energies, 8 runs (6 atoms, 1,352 k-points, spin-polarised): from 10 s (bands at 255 k-points) to 36 s (bands at 320 k-points) on 16 vCPUs, summing to 2.5 min.", "BoltzTraP2, band interpolation and Boltzmann transport, 4 runs (6 atoms, 26 bands): from 10 s (98 irreducible k-points) to 43 s (1,586 irreducible k-points) on 4 vCPUs (AMD EPYC), summing to 98 s.", "Together these used 50 vCPU-minutes."]}}